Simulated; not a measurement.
{"formula": "KLiUTe3", "space_group": "Cmcm", "property": "altermagnetism and spin splitting", "method": {"name": "r²SCAN+rVV10", "program": "dft", "known_error": "Its classing of a given order agreed with a second analysis for all 137 antiferromagnets in our tests, so it is as sure as the calculated order and structure."}, "notes": ["In the calculated order, spins are opposed in all of the U–U pairs at 4.51 Å and in none at 5.84 Å. The real crystal's pattern can be another.", "The values leave out spin–orbit coupling.", "The remaining notes are on the crystal's structure and ground state.", "A partly filled 5f shell has several states in r²SCAN, and a calculation can end in one that is up to 0.1 eV per atom above the lowest, with another gap and another ranking of the magnetic orders.", "The moments on uranium are the spins alone, without the orbital moment, which opposes the spin and is usually as large or larger. The real moments on uranium, and their order, may be quite different, or they may vanish.", "With moments on an open 5f shell, the gap in r²SCAN+rVV10 was typically one to two thirds of HSE06's in our tests, both without spin–orbit coupling, which may narrow them.", "With spin–orbit coupling a gap in r²SCAN+rVV10 is usually too narrow, so it needn't be nearer the real one than the gap without.", "r²SCAN+rVV10 can choose the wrong magnetic order, or give one to a crystal that really has none."], "caution": "The crystal's structure or ground state is in some doubt; see the notes after the results.", "values": {"is_altermagnet": false, "largest_spin_moment_within_a_sphere_μB": 2.17, "best_other_order_less_best_altermagnet_meV_per_magnetic_atom": -15}, "structure": {"cell": {"a": 4.51, "b": 14.922, "c": 11.671}, "sites": [["K", "4c", 0, 0.2528, 0.25], ["Li", "4c", 0, 0.5351, 0.25], ["U", "4a", 0, 0, 0], ["Te", "4c", 0, 0.9336, 0.25], ["Te", "8f", 0, 0.3666, 0.5531]], "relaxed_in": "r²SCAN+rVV10", "starting_structure": "a calculated one from the Open Quantum Materials Database"}, "ground_state": {"method": "r²SCAN+rVV10", "program": "dft", "energy_above_hull_meV_per_atom": 11, "magnetic_order": "antiferromagnetic"}, "notes_on_the_results": {"notes": ["It isn't an altermagnet, since a translation takes one spin's atoms to the other's, which makes the two spins' bands the same at every k-point. Of the orders that were searched, the best altermagnet lies 15 meV per U higher. That compares the best order of each sort on the structure and k-points of the search's rougher runs, and so leaves out what each gains by relaxing.", "The remaining notes are on the crystal's structure and ground state.", "The ground state's band edges weren't searched for again with spin–orbit coupling, so its gap with that may be too wide."]}}